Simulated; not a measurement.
{"formula": "AuAsTe", "space_group": "P-1", "property": "band gap", "method": {"name": "HSE06, without phonons or spin–orbit coupling, but for the values that name the coupling", "program": "dft", "known_error": "In our tests HSE06 closed several narrow gaps, of up to 0.3 eV, and an optical one of 0.75 eV. A zero can also be false where the real crystal has a lower symmetry."}, "notes": ["The calculation keeps the crystal's symmetry, so it could miss a gap that needs orbitals or charges to order, or atoms to pair."], "values": {"band_gap_eV": 0.0, "band_gap_with_spin_orbit_eV": 0.0}, "structure": {"cell": {"a": 4.057, "b": 6.185, "c": 6.547, "alpha": 104.95, "beta": 97.78, "gamma": 100.66}, "sites": [["Au", "2i", 0.0514, 0.2216, 0.4491], ["As", "2i", 0.5222, 0.9259, 0.7998], ["Te", "2i", 0.3632, 0.6552, 0.252]], "relaxed_in": "r²SCAN+rVV10", "starting_structure": "a calculated one from the Alexandria database"}, "ground_state": {"method": "r²SCAN+rVV10", "program": "dft", "energy_above_hull_meV_per_atom": 70, "band_gap_eV": 0.0, "band_gap_with_spin_orbit_eV": 0.0, "magnetic_order": "none"}, "notes_on_the_results": {"notes": ["When HSE06 is made self-consistent with spin–orbit coupling, there is still no gap."]}, "run_times": {"this_property": ["HSE06 single point with band energies (6 atoms, 96 k-points, bands at 9 k-points): 37 s on 16 vCPUs (Intel Xeon).", "r²SCAN+SOC single point with band energies (6 atoms, 200 k-points, with a search for the band edges over many further k-points): 17 s on 16 vCPUs (AMD EPYC).", "HSE06+SOC single point with band energies (6 atoms, 96 k-points, bands at 4 k-points): 2.1 min on 16 vCPUs (AMD EPYC).", "r²SCAN single point (6 atoms, 72 k-points): 13 s on 4 vCPUs (Intel Xeon).", "r²SCAN single point (6 atoms, 672 k-points): 18 s on 16 vCPUs (Intel Xeon).", "r²SCAN single point with band energies (6 atoms, 300 k-points, bands at 754 k-points): 17 s on 16 vCPUs (Intel Xeon).", "Together these used 58 vCPU-minutes."]}}